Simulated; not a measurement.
{"formula": "Nb2BN", "space_group": "Cmcm", "property": "surface energy and work function", "of": {"face": "(0 0 1)", "termination": "Nb2BN, with Nb2BN at 1.56 Å beneath it as cut"}, "method": {"name": "r²SCAN on a slab", "program": "dft", "known_error": "In our r²SCAN tests, work functions were 0.2 eV too low on average and up to 0.7 (37 faces of 16 crystals), and five elements' mean surface energies within 21% of measurement; compounds' are untested."}, "notes": ["The surface stress is rough: in our test on one face of a metal, it went from 0.8 to 1.9 N/m with the mesh and the thickness.", "The cut breaks 38.8 Nb–Nb (2.95 to 3.31 Å), 14.1 Nb–B (2.37 Å), 14.1 Nb–N (2.23 Å) and 3.5 B–B (1.84 Å) bonds per nm², for the two new faces together.", "The slab is bare and stoichiometric. A learned potential (PET-OMat) chose its cut and starting positions, from which r²SCAN relaxed it. A reconstruction may have been missed, and no other thickness was tried."], "values": {"surface_energy_J_per_m2": 3.05, "work_function_eV": 3.75, "tensile_surface_stress_averaged_over_directions_N_per_m": 1.0, "outer_atoms_move_out_from_slab_middle_A": {"Nb": {"least": -0.21, "greatest": -0.04}, "B": -0.04, "N": -0.07}}, "structure": {"cell": {"a": 3.166, "b": 17.91, "c": 3.115}, "sites": [["Nb", "4c", 0, 0.073, 0.25], ["Nb", "4c", 0, 0.3187, 0.25], ["B", "4c", 0, 0.4728, 0.25], ["N", "4c", 0, 0.1944, 0.25]], "relaxed_in": "r²SCAN", "starting_structure": "a calculated one from the Open Quantum Materials Database", "slab": {"atoms": 32, "thickness_A": 12.5, "surface_cell": {"a": 3.17, "b": 9.09, "gamma": 80.0}}}, "ground_state": {"method": "r²SCAN", "program": "dft", "energy_above_hull_meV_per_atom": 33, "magnetic_order": "none"}, "run_times": {"this_property": ["The learned potential PET-OMat, first guess at the structure, which DFT may not use (8 atoms): 9 s on 4 vCPUs (AMD EPYC).", "The learned potential PET-OMat, screening and relaxations of candidate slabs, 3 runs (at most 112 atoms): from 20 s (1 face) to 2.7 min (15 faces) on 16 vCPUs, summing to 3.6 min.", "r²SCAN relaxation in a fixed cell (16 atoms, 144 k-points, cell with vacuum, 5 steps): 34 s on 4 vCPUs (Intel Xeon 6975P-C).", "r²SCAN relaxation in a fixed cell, 2 runs (32 atoms, 48 k-points, cell with vacuum): 34 s (7 steps) and 41 s (6 steps) on 16 vCPUs (AMD EPYC).", "r²SCAN single point (16 atoms, 324 k-points, cell with vacuum): 88 s on 4 vCPUs (AMD EPYC 7R43).", "r²SCAN single point, 5 runs: from 11 s (8 atoms, 2,592 k-points) to 35 s (32 atoms, 108 k-points, cell with vacuum) on 16 vCPUs (AMD EPYC), summing to 1.7 min.", "Together these used 1.9 vCPU-hours.", "These runs were for 3 cuts of its faces together."]}}